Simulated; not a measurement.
{"formula": "Li7NbO6", "space_group": "R3", "property": "second-order optical susceptibility", "method": {"name": "r²SCAN perturbation theory to third order, for the electrons at low frequency with the ions held", "program": "The DFT code, with our own scripts for the figures over directions", "known_error": "In our tests on 17 crystals with gaps over 1.5 eV in r²SCAN, a main entry was typically 15% from the one measured with infrared light and at worst 3 times it, in NaNO₂, and small entries were far rougher."}, "notes": ["The response has local fields but no excitons, and keeps r²SCAN's own gap, which is about 4.4 eV on its k-mesh, though a mesh can miss the band edges.", "d is half of χ⁽²⁾, in Voigt's notation with x along a and z along c. Symmetry, and Kleinman's at low frequency, gives the entries that aren't listed, and all change sign in the inverted crystal.", "A powder's d is Kurtz and Perry's root mean square over orientations, which ignores phase matching. The largest d is a size, without its sign.", "Miller's ratio is the powder's d over the cube of the mean linear susceptibility.", "The remaining notes are on the crystal's structure and ground state.", "In a wide-gap oxide of Ti, V, Nb, Ta, Mo or W, the gap in r²SCAN is typically 0 to 15% below the measured edge of absorption, by our tests."], "values": {"powder_d_pm_per_V": 0.95, "largest_d_with_pump_and_harmonic_polarised_alike_pm_per_V": 1.39, "light_polarised_for_that_d": "at θ = 86° from z and φ = 31° from x", "d_pm_per_V": {"d22": -1.37, "d31": 0.1, "d33": -0.07, "d11": -0.04}, "refractive_indices_for_light_polarised": {"across c": 1.825, "along c": 1.872}, "miller_ratio_pm_per_V": 0.07}, "structure": {"cell": {"a": 5.516, "c": 14.576}, "sites": [["Li", "3a", 0, 0, 0], ["Li", "9b", 0.0065, 0.3886, 0.4619], ["Li", "9b", 0.0151, 0.7278, 0.5645], ["Nb", "3a", 0, 0, 0.3477], ["O", "9b", 0.0486, 0.6771, 0.095], ["O", "9b", 0.0549, 0.3531, 0.932]], "relaxed_in": "r²SCAN", "starting_structure": "a calculated one from the Materials Project"}, "ground_state": {"method": "r²SCAN", "program": "dft", "energy_above_hull_meV_per_atom": 39, "magnetic_order": "none"}, "run_times": {"this_property": ["r²SCAN DFPT Raman tensors and χ⁽²⁾ with their ground state (14 atoms, 3×3×3 k-mesh, 5×5×5 k-mesh for the density and further k-points of its own for the field's response): 42 s on 16 vCPUs (AMD EPYC)."]}}